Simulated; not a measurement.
{"formula": "InGaN2", "space_group": "I-42d", "property": "surface energy and band edges", "of": {"face": "(1 1 0)", "termination": "N, with InGa at 0.12 Å beneath it as cut"}, "method": {"name": "r²SCAN on a slab, with HSE06 for the band edges that are marked so", "program": "dft", "known_error": "In our tests on ten faces, ionisation energies were on average 0.4 eV off in HSE06 and 0.8 in r²SCAN, and up to 1.1 and 1.7 too low (MgO), and seven faces' affinities 0.3 and 0.4 eV off on average, and up to 0.9 and 1.2; the surface energy is untested."}, "notes": ["The band edges are the crystal's own, and leave out the face's states in the gap.", "The cut breaks 6.3 Ga–N (1.96 Å) and 6.3 In–N (2.16 Å) bonds per nm², for the two new faces together.", "The slab is bare and stoichiometric. A learned potential (PET-OMat) chose its cut and starting positions, from which r²SCAN relaxed it, with its middle held. A reconstruction may have been missed."], "values": {"surface_energy_J_per_m2": 1.72, "ionisation_energy_eV": 5.62, "electron_affinity_eV": 4.85, "ionisation_energy_hse06_eV": 6.03, "electron_affinity_hse06_eV": 4.54, "gap_at_face_eV": 0.66, "filled_surface_states_above_valence_top_eV": 0.11, "tensile_surface_stress_averaged_over_directions_N_per_m": -0.3, "outer_atoms_move_out_from_slab_middle_A": {"N": 0.02}}, "structure": {"cell": {"a": 4.771, "c": 9.364}, "sites": [["In", "4a", 0, 0, 0], ["Ga", "4b", 0, 0, 0.5], ["N", "8d", 0.2863, 0.25, 0.125]], "relaxed_in": "r²SCAN", "starting_structure": "a calculated one from the Alexandria database", "slab": {"atoms": 48, "thickness_A": 20.2, "surface_cell": {"a": 5.77, "b": 5.77, "gamma": 108.5}}}, "ground_state": {"method": "r²SCAN", "program": "dft", "energy_above_hull_meV_per_atom": 33, "magnetic_order": "none"}, "notes_on_the_results": {"notes": ["The remaining notes are on the crystal's structure and ground state.", "At its size, the gap in r²SCAN is typically 20 to 40% too narrow, by our tests, and can be under half the real one."]}, "run_times": {"this_property": ["The learned potential PET-OMat, first guess at the structure, which DFT may not use (8 atoms): 10 s on 4 vCPUs (AMD EPYC).", "The learned potential PET-OMat, screening and relaxations of candidate slabs, 4 runs (at most 128 atoms): from 49 s (1 face) to 5.5 min (13 faces) on 16 vCPUs (AMD EPYC), summing to 8.2 min.", "r²SCAN relaxation in a fixed cell, 8 runs (cell with vacuum): from 29 s (32 atoms, 16 k-points, 5 steps) to 1.9 min (48 atoms, 15 k-points, 17 steps) on 16 vCPUs (AMD EPYC), summing to 8.4 min.", "r²SCAN single point, 19 runs: from 14 s (48 atoms, 6 k-points, cell with vacuum) to 7.9 min (80 atoms, 70 k-points, cell with vacuum) on 16 vCPUs (AMD EPYC), summing to 25 min.", "r²SCAN single point, 8 runs: from 5 s (8 atoms, 250 k-points) to 60 s (8 atoms, 1,920 k-points) on 4 vCPUs (AMD EPYC), summing to 3.1 min.", "r²SCAN single point with band energies, 4 runs (cell with vacuum): from 70 s (48 atoms, 25 k-points, bands at 38 k-points) to 2.7 min (80 atoms, 20 k-points, bands at 29 k-points) on 16 vCPUs (AMD EPYC), summing to 7.5 min.", "r²SCAN single point with band energies, 2 runs (8 atoms, bands at 1 k-point): 5 s (6×6×6 k-mesh) and 6 s (147 k-points) on 4 vCPUs (AMD EPYC).", "HSE06 single point (8 atoms, 147 k-points): 29 s on 16 vCPUs (Intel Xeon).", "HSE06 single point, 4 runs (cell with vacuum): from 3.8 min (32 atoms, 9 k-points) to 27 min (48 atoms, 8 k-points) on 16 vCPUs (AMD EPYC), summing to 61 min.", "Together these used 30 vCPU-hours.", "These runs were for 6 cuts of its faces together."]}}